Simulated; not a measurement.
{"formula": "MgRhAg2", "space_group": "P4/mmm", "property": "relaxed structure and formation energy", "method": {"name": "r²SCAN", "program": "dft", "known_error": "On alloys and other crystals with few anions or none in our tests, it missed measured formation enthalpies by 0.05 eV per atom and volumes by 1.5% on average. Its competing phases and elements may have used any of our builds. Put on one zero, their energies agreed within 0.13 meV per atom in nine of ten, but about one magnetic run in fifty ended in another state."}, "notes": ["A learned potential took the relaxation's first steps, and DFT finished it. No distortion of lower symmetry was looked for, except any that an order of spins or orbitals brings, so the crystal may be unstable against one.", "The hull is built from a list of measured and predicted phases of these elements, in the same method. Most of those were relaxed by a learned potential and then loosely by DFT, which in a few left the potential's cell as it was.", "In our tests the cohesive energies of 22 transition metals missed by 0.4 eV per atom on average, and a compound carries its elements' errors in proportion.", "The states at the Fermi level are averaged over about 0.1 eV.", "The formation energy is relative to hcp Mg, fcc Rh and fcc Ag.", "Our list of phases has no other structure of this formula, so none was compared."], "values": {"formation_energy_eV_per_atom": -0.137, "energy_above_hull_meV_per_atom": 97, "cohesive_energy_eV_per_atom": 3.36, "band_gap_eV": 0.0, "states_at_fermi_level_per_eV_per_atom": 0.45, "unenhanced_sommerfeld_coefficient_mJ_per_K2_per_mol_of_atoms": 1.06, "density_g_per_cm3": 8.83, "volume_Å3_per_atom": 16.12, "magnetic_order": "none", "dimensions_of_bonding": 3, "is_polar": false, "nearest_neighbours_Å": {"Ag–Ag": 2.76, "Mg–Rh": 2.76}, "neighbours": {"Mg": "4 Rh at 2.76 Å and 8 Ag at 2.88 Å [cuboctahedron]", "Rh": "4 Mg at 2.76 Å and 8 Ag at 2.88 Å [cuboctahedron]", "Ag": "4 Ag at 2.76 Å, 4 Mg at 2.88 Å and 4 Rh at 2.88 Å [cuboctahedron]"}, "shortest_distances_of_other_pairs_Å": {"Mg–Mg": 3.9, "Rh–Rh": 3.9}, "lowest_mixture_of_other_formulas": [{"formula": "MgRh", "space_group": "Pm-3m", "share_of_atoms": 0.5, "formation_energy_eV_per_atom": -0.467, "structure_is_from": "the Materials Project"}, {"formula": "Ag", "share_of_atoms": 0.5}], "energy_above_that_mixture_meV_per_atom": 97}, "structure": {"cell": {"a": 3.901, "c": 4.237}, "sites": [["Mg", "1a", 0, 0, 0], ["Rh", "1c", 0.5, 0.5, 0], ["Ag", "2e", 0, 0.5, 0.5]], "relaxed_in": "r²SCAN", "before_relaxation": {"source": "a calculated one from the Alexandria database", "space_group": "P4/mmm", "cell": {"a": 3.956, "c": 4.243}, "sites": [["Mg", "1a", 0, 0, 0], ["Rh", "1c", 0.5, 0.5, 0], ["Ag", "2e", 0, 0.5, 0.5]]}}, "notes_on_the_results": {"notes": ["No lower state came from starting with parallel or opposed spins."]}, "run_times": {"relaxation_and_ground_state": ["The learned potential PET-MAD, first guess at the structure, which DFT may not use (4 atoms): 10 s on 4 vCPUs (AMD EPYC).", "r²SCAN single point, 11 runs: from 6 s (4 atoms, 128 k-points, spin-polarised) to 17 s (8 atoms, 294 k-points, spin-polarised, light settings) on 4 vCPUs, summing to 1.8 min.", "r²SCAN relaxation (4 atoms, 588 k-points, 5 steps): 14 s on 4 vCPUs (Intel Xeon).", "r²SCAN relaxation (4 atoms, 3,168 k-points, 6 steps): 6 s on 16 vCPUs (AMD EPYC).", "r²SCAN single point with band energies (4 atoms, 686 k-points, bands at 292 k-points): 10 s on 4 vCPUs (AMD EPYC).", "Together these used 11 vCPU-minutes."]}}